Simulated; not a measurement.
{"formula": "Fe2HfGe", "space_group": "Fm-3m", "property": "surface energy and band edges", "of": {"face": "(1 0 0)", "terminations": ["2 Fe, with HfGe at 1.48 Å beneath it as cut", "HfGe, with 2 Fe at 1.48 Å beneath it as cut"]}, "method": {"name": "r²SCAN on a slab", "program": "dft"}, "notes": ["The cut breaks 22.7 Fe–Ge (2.57 Å), 22.7 Fe–Hf (2.57 Å) and 11.3 Hf–Ge (2.97 Å) bonds per nm², besides 11.3 Fe–Fe (2.97 Å) contacts, for the two new faces together.", "The slab's two sides differ, so its energy and stress are their means, and any pair of numbers is in the order of the terminations.", "The slab is bare and stoichiometric. A learned potential (PET-OMat) chose its cut.", "The values leave out spin–orbit coupling.", "The remaining notes are on the crystal's structure and ground state.", "r²SCAN puts the magnetic metals Cr, Fe and Co too low in energy beside many of their compounds, so one that has been made can seem unstable, most of all where that element is among its competing phases.", "In an intermetallic compound, boride, carbide or silicide of a transition metal, the gap in r²SCAN can be too wide as well as too narrow.", "r²SCAN can choose the wrong magnetic order, or give one to a crystal that really has none."], "caution": "Some of these results are doubtful; see the notes after them.", "values": {"mean_surface_energy_J_per_m2": null, "ionisation_energy_eV": null, "electron_affinity_eV": null}, "structure": {"cell": {"a": 5.938}, "sites": [["Fe", "8c", 0.25, 0.25, 0.25], ["Hf", "4a", 0, 0, 0], ["Ge", "4b", 0.5, 0.5, 0.5]], "relaxed_in": "r²SCAN", "starting_structure": "a calculated one from the Alexandria database", "slab": {"atoms": 28, "thickness_A": 20.8, "surface_cell": {"a": 4.2, "b": 4.2, "gamma": 90.0}}}, "ground_state": {"method": "r²SCAN", "program": "dft", "energy_above_hull_meV_per_atom": 275, "magnetic_order": "antiferromagnetic"}, "notes_on_the_results": {"notes": ["Those differ slightly, which adds to the error of any difference between the runs, and can by itself fail a check.", "As cut, the slab has an electric field inside, from a polar cut or from charge that passes between its sides, and it wasn't relaxed. Another termination of this face needn't have one. Such a field tilts a slab's levels, and makes its energy depend on its thickness. So its figures are unreliable, and none is given as a value."], "on_the_method": {"known_error": "None applies, since it gives no value."}}, "run_times": {"this_property": ["The learned potential PET-OMat, first guess at the structure, which DFT may not use (4 atoms): 13 s on 4 vCPUs (AMD EPYC).", "The learned potential PET-OMat, screening and relaxations of candidate slabs, 3 runs (at most 96 atoms): from 28 s (1 face) to 81 s (7 faces) on 16 vCPUs (AMD EPYC), summing to 2.4 min.", "r²SCAN relaxation in a fixed cell, 6 runs (spin-polarised, cell with vacuum): from 1.9 min (36 atoms, 63 k-points, 4 steps) to 17 min (56 atoms, 45 k-points, 4 steps) on 16 vCPUs, summing to 36 min.", "r²SCAN single point, 8 runs (spin-polarised): from 82 s (28 atoms, 49 k-points, cell with vacuum) to 11 min (28 atoms, 169 k-points, cell with vacuum) on 16 vCPUs, summing to 42 min.", "r²SCAN single point, 6 runs (spin-polarised): from 64 s (4 atoms, 490 k-points) to 10 min (4 atoms, 4,030 k-points) on 4 vCPUs (Intel Xeon), summing to 32 min.", "HSE06 single point with band energies (4 atoms, 5×5×5 k-mesh, bands at 3 k-points, spin-polarised): 26 s on 16 vCPUs (Intel Xeon).", "r²SCAN single point with band energies, 2 runs (4 atoms, bands at 1 k-point, spin-polarised): 17 s (5×5×5 k-mesh) and 22 s (7×7×7 k-mesh) on 4 vCPUs (Intel Xeon).", "HSE06 single point, 2 runs (spin-polarised, cell with vacuum): 14 min (24 atoms, 20 k-points) and 28 min (20 atoms, 25 k-points) on 16 vCPUs (Intel Xeon).", "r²SCAN single point, 5 runs (spin-polarised, cell with vacuum): from 4.8 min (20 atoms, 25 k-points) to 25 min (28 atoms, 169 k-points) on 16 vCPUs, summing to 65 min.", "r²SCAN relaxation in a fixed cell, with its SCF unconverged (20 atoms, 36 k-points, spin-polarised, cell with vacuum): 3.5 min on 16 vCPUs (Intel Xeon).", "r²SCAN relaxation in a fixed cell, 3 runs (spin-polarised, cell with vacuum): from 9.9 min (20 atoms, 81 k-points, 3 steps) to 30 min (28 atoms, 81 k-points, 3 steps) on 16 vCPUs, summing to 61 min.", "HSE06 single point, with its SCF unconverged (40 atoms, 15 k-points, spin-polarised, cell with vacuum): 29 min on 16 vCPUs (Intel Xeon).", "HSE06 single point, unfinished (40 atoms, 15 k-points, spin-polarised, cell with vacuum): 6.3 h on 16 vCPUs (Intel Xeon).", "Together these used 178 vCPU-hours.", "These runs were for 4 cuts of its faces together."]}}